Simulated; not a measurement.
{"formula": "NaSrYH6", "space_group": "P3", "property": "band gap", "method": {"name": "HSE06, without phonons or spin–orbit coupling, but for the values that name the coupling", "program": "dft", "known_error": "In our tests on crystals other than halides to which it gave 4 to 6 eV, HSE06 missed 14 measured band gaps by 0.4 eV on average, nearly always too narrow, and 28 edges of absorption by as much, either way."}, "notes": ["HSE06's band edges were sought on its k-mesh, at points where the ground state's bands lie at or near their edges, and where its own levels pointed to a narrower gap. So a place that symmetry doesn't fix is usually taken from those bands, and is only rough.", "Coordinates of k are in the reciprocal axes of the conventional cell."], "values": {"band_gap_eV": 4.06, "gap_type": "indirect", "valence_top_at": "M", "conduction_bottom_at": "near k = (0.33, 0.33, 0.32)", "least_direct_gap_eV": 4.73, "least_direct_gap_at": "near k = (0.25, 0.36, 0.25)", "band_gap_with_spin_orbit_eV": 4.06}, "structure": {"cell": {"a": 6.008, "c": 3.6}, "sites": [["Na", "1a", 0, 0, 0], ["Sr", "1b", "1/3", "2/3", 0.1901], ["Y", "1c", "2/3", "1/3", 0.6775], ["H", "3d", 0.0528, 0.6781, 0.6863], ["H", "3d", 0.4196, 0.1148, 0.176]], "relaxed_in": "r²SCAN", "starting_structure": "a calculated one, made by putting other elements into a structure from the Materials Project or the Crystallography Open Database and relaxing it with the learned potential PET-OMat"}, "ground_state": {"method": "r²SCAN", "program": "dft", "energy_above_hull_meV_per_atom": 0, "band_gap_eV": 3.51, "magnetic_order": "none"}, "notes_on_the_results": {"notes": ["Spin–orbit coupling doesn't change the gap in r²SCAN on this structure, and so is taken not to change HSE06's."]}, "run_times": {"this_property": ["HSE06 single point with band energies (9 atoms, 45 k-points, bands at 6 k-points): 12 s on 16 vCPUs (Intel Xeon).", "r²SCAN+SOC single point with band energies (9 atoms, 112 k-points, with a search for the band edges over many further k-points): 6 s on 16 vCPUs (Intel Xeon).", "Together these used 4.8 vCPU-minutes.", "Of these, the runs added for a study of the band edges with spin–orbit coupling (methods run: r²SCAN+SOC) used 96 vCPU-seconds.", "A calculation may also rest on runs that weren't added for it."]}}